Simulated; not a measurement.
{"material": "amorphous Al₀.₉Ba₀.₁O₁.₄₅ on GaSb", "family": "amorphous insulators on silicon, germanium and other cubic channels", "design": {"channel": "GaSb", "host": "Al", "guest": "Ba", "share": 0.1, "nitrogen": 0}, "what": "one cell of amorphous Al₀.₉Ba₀.₁O₁.₄₅", "formula": "Al44Ba5O71", "method": "Quenched from the melt with the learned potential PET-MAD, which also gave the vibrations, and relaxed with its cell in r²SCAN (our DFT code). The gap with vibrations is from one snapshot, so its difference from the gap at rest is noisy. A gap is at Γ. It passes over one filled level for every 20 anions, and up to as many empty ones that are spread over fewer than ten atoms. Our DFT code is version 0.2.0, and VASP is version 6.6.1, in our patched build r10. PET-MAD gives forces in two ways, as the gradient of its energy and by a quicker direct prediction, which needn't agree with it. This cell was quenched with the gradient, and the glasses in the method's own check against measurements with the direct forces. The optical permittivity is from r²SCAN in VASP.", "check_against_measurements": {"summary": "This method failed its check, against internal photoemission from one group on 12 channels and photoemission from seven groups on silicon. Between channels, a change in the insulator's conduction edge over the channel's valence edge was 0.68 eV off (root mean square), where 0.5 was allowed and predicting no change gives 0.70. A change of insulator was 0.69 eV off for electrons, against 0.64, and 0.87 for holes, against 0.92. Without silica, both were about twice as far off as predicting no change. Against internal photoemission, the conduction edges of insulators other than silica lay 0.5 eV too low on silicon, on average, and 0.5 eV too high on germanium. Barriers for holes were 0.7 eV too high on average, and Al₂O₃'s and HfO₂'s on silicon 0.9 to 2.3 eV too high. Nine of the alloy channels weren't compared, SiGe among them. The channel's gap, which the barrier for electrons subtracts, is unchecked, as are the density, the permittivity and the bonds.", "properties": {}}, "caveats": ["By our own rule, a cell is partly crystallised if its cations' strongest Bragg peak is over half a perfect crystal's. Glassy ones have 0.15 to 0.4 of it, and some lie between.", "The hybrid's gaps of these glasses can miss those of real films by about 2 eV either way. Silica's is 9.9 eV against a measured 8.9 (Afanas'ev and Stesmans, 2000)."], "quench_ps": 13.8, "partly_crystallised": false, "density_g_cm3": 3.184, "optical_permittivity_zz": 2.643, "gap_ev": {"r2scan": 4.388, "hse06": 5.46, "dielectric_dependent_pbe0": 7.467, "dielectric_dependent_pbe0_with_vibrations": 7.253}, "cations": {"Al": {"anions_around": 4.25, "median_bond_angstrom": 1.785}, "Ba": {"anions_around": 6.6, "median_bond_angstrom": 2.808}}, "largest_force_left_ev_angstrom": 0.041, "structure_from_learned_potential": {"lattice_angstrom": [[11.633, 0.0, 0.0], [0.0, 11.633, 0.0], [0.0, 0.0, 11.633]], "sites_fractional": [["Al", 0.8273, 0.2925, 0.5447], ["O", 0.5573, 0.9541, 0.2232], ["Al", 0.8999, 0.4963, 0.706], ["O", 0.8082, 0.4027, 0.8318], ["O", 0.2935, 0.3122, 0.2284], ["O", 0.1545, 0.9211, 0.6409], ["O", 0.015, 0.6024, 0.6565], ["Al", 0.5921, 0.9739, 0.0693], ["O", 0.1225, 0.14, 0.3293], ["Al", 0.218, 0.851, 0.5203], ["O", 0.3608, 0.0796, 0.268], ["Ba", 0.236, 0.296, 0.4685], ["O", 0.5468, 0.6707, 0.6086], ["O", 0.7855, 0.6094, 0.6865], ["Al", 0.4451, 0.3559, 0.2572], ["O", 0.7465, 0.5895, 0.2459], ["O", 0.3566, 0.756, 0.7453], ["O", 0.1956, 0.4559, 0.8424], ["O", 0.8729, 0.1505, 0.8748], ["O", 0.322, 0.0283, 0.8083], ["O", 0.4754, 0.2632, 0.1337], ["O", 0.7759, 0.7392, 0.9526], ["O", 0.5815, 0.6459, 0.8503], ["O", 0.2756, 0.3273, 0.6989], ["O", 0.5482, 0.8491, 0.005], ["Al", 0.4476, 0.7805, 0.6335], ["Al", 0.0599, 0.5895, 0.1758], ["O", 0.0732, 0.4789, 0.4445], ["Al", 0.9731, 0.1424, 0.3623], ["Al", 0.8454, 0.7096, 0.2268], ["Al", 0.8234, 0.0864, 0.7135], ["Ba", 0.0756, 0.297, 0.1203], ["Al", 0.304, 0.7547, 0.8807], ["O", 0.6871, 0.2771, 0.5029], ["Ba", 0.6346, 0.5, 0.4638], ["O", 0.1335, 0.1583, 0.7426], ["Al", 0.548, 0.2274, 0.4992], ["Al", 0.2934, 0.4817, 0.7258], ["O", 0.7582, 0.0129, 0.5947], ["O", 0.5205, 0.483, 0.2557], ["O", 0.7318, 0.024, 0.0461], ["Al", 0.4937, 0.5422, 0.9231], ["Al", 0.9075, 0.2937, 0.8083], ["O", 0.1653, 0.6844, 0.8763], ["Al", 0.1358, 0.3178, 0.7802], ["O", 0.6386, 0.1717, 0.2786], ["O", 0.8006, 0.3798, 0.3253], ["O", 0.0725, 0.0148, 0.9559], ["Al", 0.8678, 0.6281, 0.9803], ["O", 0.9676, 0.4789, 0.2397], ["Al", 0.8509, 0.7483, 0.6807], ["O", 0.1375, 0.724, 0.4916], ["O", 0.7011, 0.8675, 0.4211], ["O", 0.8572, 0.4436, 0.548], ["Al", 0.6467, 0.6681, 0.7192], ["Al", 0.7277, 0.3887, 0.9691], ["Al", 0.2087, 0.0224, 0.2935], ["Al", 0.7346, 0.1091, 0.9264], ["Al", 0.3869, 0.0994, 0.9173], ["Al", 0.2009, 0.9807, 0.0222], ["O", 0.5166, 0.0775, 0.4555], ["O", 0.5595, 0.6245, 0.0609], ["Al", 0.9393, 0.4203, 0.4035], ["Al", 0.3451, 0.1864, 0.1574], ["Al", 0.1177, 0.5803, 0.5443], ["O", 0.3037, 0.0753, 0.5651], ["O", 0.5493, 0.7192, 0.2859], ["O", 0.1691, 0.9571, 0.1662], ["O", 0.0439, 0.2646, 0.898], ["O", 0.4255, 0.2432, 0.8824], ["O", 0.9483, 0.5779, 0.864], ["O", 0.7137, 0.8074, 0.715], ["O", 0.9499, 0.2656, 0.45], ["O", 0.511, 0.0856, 0.0027], ["O", 0.3523, 0.6149, 0.9555], ["O", 0.4932, 0.249, 0.6355], ["O", 0.1385, 0.5142, 0.0736], ["O", 0.2498, 0.5449, 0.6026], ["Ba", 0.3629, 0.7676, 0.1695], ["Al", 0.208, 0.5557, 0.9518], ["O", 0.6989, 0.0397, 0.7965], ["Al", 0.4241, 0.3099, 0.7476], ["Al", 0.6305, 0.7305, 0.9741], ["Al", 0.5343, 0.264, 0.9916], ["O", 0.9204, 0.0131, 0.4067], ["O", 0.3685, 0.8511, 0.5192], ["Al", 0.8209, 0.9312, 0.4783], ["Al", 0.0441, 0.6642, 0.7938], ["O", 0.673, 0.2422, 0.9378], ["O", 0.5162, 0.9242, 0.65], ["O", 0.8995, 0.1739, 0.2333], ["O", 0.9077, 0.8386, 0.5703], ["O", 0.1791, 0.9001, 0.3811], ["O", 0.2823, 0.1184, 0.0348], ["O", 0.0065, 0.3787, 0.7195], ["O", 0.9706, 0.7923, 0.769], ["O", 0.7648, 0.3294, 0.1182], ["Al", 0.092, 0.7684, 0.3496], ["Al", 0.6582, 0.9437, 0.6874], ["O", 0.7514, 0.818, 0.1906], ["O", 0.7987, 0.5096, 0.039], ["Al", 0.2312, 0.0531, 0.6946], ["O", 0.4625, 0.3079, 0.4002], ["Al", 0.641, 0.8388, 0.2904], ["O", 0.8483, 0.2273, 0.6767], ["Al", 0.0086, 0.8999, 0.6694], ["Al", 0.7638, 0.2448, 0.2454], ["Al", 0.8164, 0.4602, 0.1883], ["Al", 0.5944, 0.6013, 0.2037], ["O", 0.4333, 0.464, 0.7849], ["O", 0.1559, 0.6813, 0.2463], ["O", 0.9587, 0.0221, 0.733], ["O", 0.5696, 0.4174, 0.9706], ["O", 0.9441, 0.6715, 0.1106], ["Al", 0.5243, 0.08, 0.3028], ["Ba", 0.919, 0.9572, 0.1359], ["O", 0.2861, 0.8635, 0.9811], ["Al", 0.4285, 0.9963, 0.5471], ["Al", 0.0277, 0.108, 0.8505], ["O", 0.9466, 0.7637, 0.3223]]}, "structure_after_r2scan": {"lattice_angstrom": [[11.473, -0.142, 0.004], [-0.142, 11.86, -0.18], [0.004, -0.18, 11.54]], "sites_fractional": [["Al", 0.8305, 0.2907, 0.5465], ["O", 0.5565, 0.9508, 0.2213], ["Al", 0.903, 0.4973, 0.7074], ["O", 0.807, 0.401, 0.8295], ["O", 0.2911, 0.3074, 0.2356], ["O", 0.1538, 0.9234, 0.6424], ["O", 0.0215, 0.6002, 0.6556], ["Al", 0.5883, 0.9732, 0.0657], ["O", 0.1223, 0.1359, 0.3296], ["Al", 0.219, 0.8538, 0.5214], ["O", 0.3614, 0.0783, 0.2683], ["Ba", 0.2305, 0.2958, 0.4682], ["O", 0.545, 0.6719, 0.6059], ["O", 0.7851, 0.611, 0.6824], ["Al", 0.4441, 0.3552, 0.2627], ["O", 0.7435, 0.5877, 0.249], ["O", 0.3533, 0.7593, 0.7397], ["O", 0.1997, 0.4576, 0.8404], ["O", 0.8711, 0.1566, 0.8752], ["O", 0.3222, 0.0308, 0.8041], ["O", 0.4731, 0.2654, 0.1351], ["O", 0.7803, 0.7361, 0.9541], ["O", 0.5837, 0.6443, 0.8504], ["O", 0.2777, 0.3279, 0.6962], ["O", 0.5491, 0.8456, 0.0017], ["Al", 0.4474, 0.7813, 0.6278], ["Al", 0.0599, 0.5893, 0.1754], ["O", 0.0767, 0.4785, 0.4425], ["Al", 0.9708, 0.1421, 0.359], ["Al", 0.8432, 0.7074, 0.2295], ["Al", 0.8243, 0.0872, 0.7174], ["Ba", 0.0764, 0.3004, 0.121], ["Al", 0.3066, 0.7569, 0.8786], ["O", 0.689, 0.2748, 0.5034], ["Ba", 0.6366, 0.4938, 0.4664], ["O", 0.1349, 0.1607, 0.7416], ["Al", 0.5474, 0.226, 0.5022], ["Al", 0.2992, 0.4802, 0.7232], ["O", 0.7608, 0.0097, 0.5973], ["O", 0.5173, 0.4829, 0.259], ["O", 0.7301, 0.0273, 0.0463], ["Al", 0.4964, 0.5429, 0.9246], ["Al", 0.9086, 0.2958, 0.807], ["O", 0.1654, 0.6848, 0.8785], ["Al", 0.138, 0.3198, 0.779], ["O", 0.6375, 0.171, 0.2721], ["O", 0.8001, 0.3808, 0.3248], ["O", 0.0699, 0.0227, 0.959], ["Al", 0.8679, 0.6259, 0.9809], ["O", 0.9678, 0.4803, 0.238], ["Al", 0.8496, 0.7489, 0.6772], ["O", 0.1428, 0.7232, 0.4932], ["O", 0.6971, 0.8687, 0.4206], ["O", 0.8596, 0.4399, 0.5516], ["Al", 0.6449, 0.6694, 0.7178], ["Al", 0.7277, 0.3884, 0.9674], ["Al", 0.2067, 0.019, 0.2966], ["Al", 0.7304, 0.1134, 0.9298], ["Al", 0.3855, 0.1007, 0.9176], ["Al", 0.1982, 0.9811, 0.0228], ["O", 0.5192, 0.0778, 0.4549], ["O", 0.5606, 0.6239, 0.0617], ["Al", 0.9397, 0.4198, 0.4041], ["Al", 0.3437, 0.1839, 0.1619], ["Al", 0.1261, 0.5808, 0.5427], ["O", 0.3044, 0.0698, 0.5601], ["O", 0.5424, 0.7205, 0.2838], ["O", 0.1662, 0.9537, 0.1664], ["O", 0.0464, 0.2692, 0.8981], ["O", 0.42, 0.2443, 0.8864], ["O", 0.9469, 0.5789, 0.8598], ["O", 0.7135, 0.8074, 0.7167], ["O", 0.9516, 0.2672, 0.4465], ["O", 0.5086, 0.0815, 0.0021], ["O", 0.355, 0.62, 0.9512], ["O", 0.4957, 0.2429, 0.6415], ["O", 0.1407, 0.5158, 0.0721], ["O", 0.258, 0.5408, 0.5995], ["Ba", 0.3574, 0.7722, 0.1691], ["Al", 0.2088, 0.5595, 0.9497], ["O", 0.6972, 0.0398, 0.799], ["Al", 0.4248, 0.3087, 0.7511], ["Al", 0.6329, 0.7296, 0.9773], ["Al", 0.531, 0.2717, 0.9935], ["O", 0.9159, 0.0149, 0.4018], ["O", 0.3707, 0.8508, 0.5135], ["Al", 0.8213, 0.9304, 0.4776], ["Al", 0.0443, 0.6675, 0.7925], ["O", 0.6683, 0.2435, 0.9367], ["O", 0.5173, 0.9233, 0.6485], ["O", 0.8996, 0.1756, 0.2295], ["O", 0.907, 0.8402, 0.5698], ["O", 0.1757, 0.8994, 0.3832], ["O", 0.2802, 0.1174, 0.0368], ["O", 0.0087, 0.3799, 0.72], ["O", 0.9715, 0.7916, 0.7678], ["O", 0.7663, 0.33, 0.1158], ["Al", 0.0901, 0.7664, 0.3537], ["Al", 0.6602, 0.9409, 0.6895], ["O", 0.75, 0.8114, 0.1896], ["O", 0.7989, 0.5089, 0.0392], ["Al", 0.2312, 0.0564, 0.6915], ["O", 0.4654, 0.3091, 0.4055], ["Al", 0.6374, 0.838, 0.2881], ["O", 0.8536, 0.2229, 0.6745], ["Al", 0.0076, 0.9011, 0.6737], ["Al", 0.764, 0.246, 0.241], ["Al", 0.8149, 0.4609, 0.189], ["Al", 0.5893, 0.6011, 0.2068], ["O", 0.4384, 0.461, 0.7861], ["O", 0.1556, 0.6827, 0.2481], ["O", 0.9579, 0.0211, 0.739], ["O", 0.5691, 0.4194, 0.9718], ["O", 0.945, 0.67, 0.1129], ["Al", 0.5259, 0.0766, 0.3015], ["Ba", 0.9159, 0.9545, 0.1328], ["O", 0.284, 0.8675, 0.9778], ["Al", 0.4322, 0.9951, 0.5465], ["Al", 0.0286, 0.1134, 0.8531], ["O", 0.9422, 0.7588, 0.3317]]}, "run_times": ["r²SCAN and HSE06 on the channel's crystal in our DFT code (8 atoms): 64 s on 16 vCPUs (AMD EPYC).", "melt and quench of the insulator on the channel with PET-MAD, 10 runs (279 atoms): 726 to 1,341 s each on 16 vCPUs (AMD EPYC, Intel Xeon).", "r²SCAN relaxation of the stack in our DFT code, 10 runs (279 atoms): 305 to 734 s each on 16 vCPUs (AMD EPYC, Intel Xeon).", "melt, quench and vibrations of the glass with PET-MAD, on its energy's gradient, 6 runs (120 atoms): 2,258 to 3,999 s each on 4 vCPUs (AMD EPYC, Intel Xeon).", "r²SCAN relaxation of the glass in our DFT code, 6 runs (120 atoms): 71 to 182 s each on 16 vCPUs (AMD EPYC, Intel Xeon).", "levels of the glass in our DFT code, once with HSE06 and twice with dielectric-dependent PBE0, 6 runs (120 atoms): 143 to 210 s each on 16 vCPUs (AMD EPYC)."]}